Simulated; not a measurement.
{"formula": "ZnMnTi2O6", "space_group": "R3", "property": "band gap and magnetic moments under pressure", "method": {"name": "r²SCAN+U (U = 1.7 eV on Mn and 1.4 eV on Ti), from cells of slightly less and more volume with the shape and atoms relaxed, at 0 K", "program": "dft", "known_error": "In our tests of r²SCAN on nine mostly stiff crystals without moments, the gap's dE/d ln V was on average 1.0 eV from the measured one and its dE/dP 7 meV per GPa, though a soft crystal's error per GPa can be many times that, and those tests say nothing of a magnet's slopes."}, "notes": ["The remaining notes are on the crystal's structure and ground state.", "In our tests on oxides of divalent Mn or Ni, the gap in r²SCAN with a U was mostly too narrow, by up to 1.8 eV.", "r²SCAN+U can choose the wrong magnetic order, or give one to a crystal that really has none."], "structure": {"cell": {"a": 5.115, "c": 14.069}, "sites": [["Zn", "3a", 0, 0, 0], ["Mn", "3a", 0, 0, 0.2786], ["Ti", "3a", 0, 0, 0.4914], ["Ti", "3a", 0, 0, 0.7855], ["O", "9b", 0.0153, 0.6481, 0.0602], ["O", "9b", 0.0479, 0.3501, 0.5499]], "relaxed_in": "r²SCAN+U (U = 1.7 eV on Mn and 1.4 eV on Ti)", "starting_structure": "a calculated one from the Materials Project"}, "values": {"gap_slope_with_pressure_meV_per_GPa": -18.0, "gap_slope_with_log_volume_eV": 3.21, "least_direct_gap_slope_with_log_volume_eV": 3.28, "log_moment_slope_with_log_volume": 0.08, "hydrostatic_bulk_modulus_GPa": 179}, "ground_state": {"method": "r²SCAN+U", "program": "dft", "energy_above_hull_meV_per_atom": 9, "band_gap_eV": 2.46, "magnetic_order": "antiferromagnetic"}, "notes_on_the_results": {"notes": ["With 2% less and more volume (steps of 0.02 in ln V), and the shape and atoms relaxed, in the same magnetic order, the pressure changes by +3.75 and −3.41 GPa, which is a bulk modulus of 179 GPa. Each 1% of volume changes a by 0.25% and c by 0.49%.", "The r²SCAN+U gap changes by −65 meV when squeezed and by +64 meV when stretched, so dE/d ln V is 3.21 eV and dE/dP is −18.0 meV per GPa.", "The least direct gap changes by −65 meV when squeezed and by +66 meV when stretched, so its dE/d ln V is 3.28 eV and its dE/dP is −18.3 meV per GPa.", "The integral of the spin density's size, which is 0.49 μB per atom, changes by −0.17% when squeezed and by +0.16% when stretched, so d ln m/d ln V is 0.08."]}, "run_times": {"this_property": ["r²SCAN+U relaxation in a fixed cell, 9 runs (20 atoms, 192 k-points, spin-polarised): from 72 s (4 steps) to 3.6 min (5 steps) on 16 vCPUs (Intel Xeon), summing to 18 min.", "r²SCAN+U single point with band energies, 3 runs (20 atoms, 192 k-points, bands at 99 k-points, spin-polarised): 72 s to 2.6 min each on 16 vCPUs (Intel Xeon), summing to 5.4 min.", "Together these used 6.3 vCPU-hours."]}}